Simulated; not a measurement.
{"formula": "YSc5Ir6", "space_group": "Cmmm", "property": "relaxed structure and formation energy", "method": {"name": "r²SCAN", "program": "our DFT code", "known_error": "On alloys and other crystals with few anions or none in our tests, it missed measured formation enthalpies by 0.05 eV per atom and volumes by 1.5% on average. Its competing phases and elements may have used any of our builds. Put on one zero, their energies agreed within 0.13 meV per atom in nine of ten, but about one magnetic run in fifty ended in another state."}, "notes": ["A learned potential took the relaxation's first steps, and DFT finished it. No distortion of lower symmetry was looked for, except any that an order of spins or orbitals brings, so the crystal may be unstable against one.", "The values with spin–orbit coupling rest on a further run, with no atom moved. All the others leave it out. In our tests on six compounds, our DFT code and VASP differed by 0.01 eV per atom on average in the coupling's effect on the formation energy.", "The hull is built from a list of measured and predicted phases of these elements, in the same method. Most of those were relaxed by a learned potential and then loosely by DFT, which in a few left the potential's cell as it was.", "In our tests the cohesive energies of 22 transition metals missed by 0.4 eV per atom on average, and a compound carries its elements' errors in proportion.", "The states at the Fermi level are averaged over about 0.1 eV.", "A label such as Sc1 counts that element's sites, in the structure's order.", "The formation energy is relative to hcp Y (ferromagnetic in r²SCAN, unlike the real metal; the moments lower that metal by about 40 meV per Y atom), hcp Sc (ferromagnetic in r²SCAN, unlike the real metal; the moments lower that metal by about 40 meV per Sc atom) and fcc Ir.", "Our list of phases has no other structure of this formula, so none was compared."], "structure": {"cell": {"a": 4.548, "b": 13.655, "c": 6.624}, "sites": [["Y", "2a", 0, 0, 0], ["Sc", "2d", 0, 0, 0.5], ["Sc", "4i", 0, 0.3313, 0], ["Sc", "4j", 0, 0.3329, 0.5], ["Ir", "4l", 0, 0.5, 0.2607], ["Ir", "8n", 0, 0.1697, 0.2552]], "relaxed_in": "r²SCAN", "before_relaxation": {"source": "a calculated one from the Alexandria database", "space_group": "Cmmm", "cell": {"a": 4.619, "b": 13.861, "c": 6.53}, "sites": [["Y", "2a", 0, 0, 0], ["Sc", "2d", 0, 0, 0.5], ["Sc", "4i", 0, 0.3316, 0], ["Sc", "4j", 0, 0.3331, 0.5], ["Ir", "4l", 0, 0.5, 0.2603], ["Ir", "8n", 0, 0.17, 0.2547]]}}, "values": {"formation_energy_eV_per_atom": -1.049, "energy_above_hull_meV_per_atom": 30, "cohesive_energy_eV_per_atom": 6.63, "band_gap_eV": 0.0, "states_at_fermi_level_per_eV_per_atom": 0.27, "unenhanced_sommerfeld_coefficient_mJ_per_K2_per_mol_of_atoms": 0.63, "density_g_per_cm3": 11.84, "volume_Å3_per_atom": 17.14, "magnetic_order": "none", "formation_energy_with_spin_orbit_eV_per_atom": -1.029, "band_gap_with_spin_orbit_eV": 0.0, "states_at_fermi_level_with_spin_orbit_per_eV_per_atom": 0.25, "dimensions_of_bonding": 3, "is_polar": false, "nearest_neighbours_Å": {"Sc–Ir": 2.76, "Y–Ir": 2.86}, "neighbours": {"Y": "8 Ir (4 at 2.86 and 4 at 2.87 Å) and 6 Sc (4 at 3.24 and 2 at 3.31 Å)", "Sc1": "8 Ir (4 at 2.77 and 4 at 2.83 Å), 4 Sc at 3.22 Å and 2 Y at 3.31 Å", "Sc2": "8 Ir (2 at 2.78, 4 at 2.83 and 2 at 2.88 Å), 4 Sc (2 at 3.18 and 2 at 3.31 Å) and 2 Y at 3.24 Å", "Sc3": "8 Ir (2 at 2.76, 2 at 2.78 and 4 at 2.79 Å) and 6 Sc (2 at 3.21, 2 at 3.22 and 2 at 3.31 Å)", "Ir1": "6 Sc (2 at 2.77, 2 at 2.78 and 2 at 2.88 Å), 2 Y at 2.86 Å and 5 Ir (1 at 3.17 and 4 at 3.25 Å)", "Ir2": "7 Sc at 2.76 to 2.83 Å, 1 Y at 2.87 Å and 5 Ir (2 at 3.16, 1 at 3.24 and 2 at 3.25 Å)"}, "lowest_mixture_of_other_formulas": [{"formula": "ScIr", "space_group": "Pm-3m", "share_of_atoms": 0.833, "formation_energy_eV_per_atom": -1.122, "structure_is_from": "the Materials Project"}, {"formula": "Y4Ir3", "space_group": "R-3m", "share_of_atoms": 0.117, "formation_energy_eV_per_atom": -0.859, "structure_is_from": "Alexandria"}, {"formula": "YIr2", "space_group": "Fd-3m", "share_of_atoms": 0.05, "formation_energy_eV_per_atom": -0.872, "structure_is_from": "the Materials Project"}], "energy_above_that_mixture_meV_per_atom": 30}, "notes_on_the_results": {"notes": ["No lower state came from starting with parallel spins."]}, "run_times": {"relaxation_and_ground_state": ["The learned potential PET-MAD, first guess at the structure, which DFT may not use (12 atoms): 9 s on 4 vCPUs (AMD EPYC).", "Our DFT code, r²SCAN single point, 5 runs (12 atoms): from 16 s (160 k-points, light settings) to 42 s (432 k-points) on 4 vCPUs (Intel Xeon), summing to 2.8 min.", "Our DFT code, r²SCAN relaxation, 2 runs (12 atoms): 17 s (192 k-points, 8 steps) and 24 s (432 k-points, 5 steps) on 16 vCPUs (Intel Xeon).", "Our DFT code, r²SCAN single point with band energies (12 atoms, 192 k-points, bands at 214 k-points): 21 s on 16 vCPUs (Intel Xeon).", "Our DFT code, r²SCAN single point with density of states (12 atoms, 135 k-points, 1,080-point k-mesh for the density of states): 7 s on 16 vCPUs (AMD EPYC).", "Our DFT code, r²SCAN+SOC single point with density of states (12 atoms, 135 k-points, 1,080-point k-mesh for the density of states): 81 s on 16 vCPUs (Intel Xeon).", "Together these used 52 vCPU-minutes."]}}